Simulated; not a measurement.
{"formula": "LaCuAl3", "space_group": "I4mm", "property": "plasma frequency and Fermi velocity", "method": {"name": "r²SCAN", "program": "The DFT code and BoltzTraP2 26.3.1", "known_error": "In our tests on 28 metals, its plasma frequencies missed the measured ones by 13% in the median and were mostly too high, most of all in the magnets Fe and FeSn, at 1.7 and 2.6 times the measured."}, "notes": ["BoltzTraP2 interpolated the bands from 180 irreducible k-points. The sums over the Fermi surface are at 300 K, without spin–orbit coupling. The plasma frequency is Drude's, unscreened. All electrons are taken to have one mean free path λ, which isn't calculated. Correlations that make electrons heavier are left out."], "structure": {"cell": {"a": 4.28, "c": 10.696}, "sites": [["La", "2a", 0, 0, 0], ["Cu", "2a", 0, 0, 0.3659], ["Al", "2a", 0, 0, 0.5937], ["Al", "4b", 0, 0.5, 0.2499]], "relaxed_in": "r²SCAN", "starting_structure": "a calculated one from the Materials Project"}, "values": {"plasma_frequency_eV": 4.3, "rms_fermi_velocity_1e5_m_per_s": 7.03, "resistivity_times_mean_free_path_1e-16_ohm_m2": 20.3, "lowest_plasma_frequency_eV": 3.74, "highest_plasma_frequency_eV": 4.56, "resistivity_times_mean_free_path_along_best_axis_1e-16_ohm_m2": 19.0, "resistivity_times_mean_free_path_along_worst_axis_1e-16_ohm_m2": 23.6}, "ground_state": {"method": "r²SCAN", "program": "dft", "energy_above_hull_meV_per_atom": 0, "magnetic_order": "none"}, "notes_on_the_results": {"notes": ["The plasma frequency is 4.56 eV in the ab plane and 3.74 along c, with a root mean square of 4.30.", "The resistivity times λ is 19.0 × 10⁻¹⁶ Ω m² in the ab plane and 23.6 along c, with a harmonic mean of 20.3."]}, "run_times": {"this_property": ["r²SCAN single point with band energies, 3 runs (5 atoms, 512 k-points): from 7 s (bands at 89 k-points) to 22 s (bands at 320 k-points) on 4 vCPUs, summing to 38 s.", "BoltzTraP2, band interpolation and Boltzmann transport, 2 runs (5 atoms, 3 bands): 4 s (89 irreducible k-points) and 5 s (180 irreducible k-points) on 4 vCPUs (AMD EPYC).", "Together these used 3.1 vCPU-minutes."]}}